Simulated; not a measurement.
{"formula": "HfTiN2", "space_group": "P6_3/mmc", "property": "relaxed structure and formation energy", "method": {"name": "r²SCAN", "program": "dft", "known_error": "On compounds other than oxides and halides in our tests, it missed measured formation enthalpies by 0.06 eV per atom and volumes by 1.6% on average. Its competing phases and elements may have used one too. Put on one zero, their energies agreed within 0.13 meV per atom in nine of ten, but about one magnetic run in fifty ended in another state."}, "notes": ["A learned potential took the relaxation's first steps, and DFT finished it. No distortion of lower symmetry was looked for, except any that an order of spins or orbitals brings, so the crystal may be unstable against one.", "The values with spin–orbit coupling rest on a further run, with no atom moved. All the others leave it out.", "The hull is built from a list of measured and predicted phases of these elements, in the same method. Most of those were relaxed by a learned potential and then loosely by DFT, which in a few left the potential's cell as it was.", "In our tests the cohesive energies of 22 transition metals missed by 0.4 eV per atom on average, and a compound carries its elements' errors in proportion.", "The formation energy is relative to hcp Hf, ω-Ti (lower in r²SCAN than its usual form) and N₂ molecules."], "caution": "Some of these results are doubtful; see the notes after them.", "structure": {"cell": {"a": 3.094, "c": 10.312}, "sites": [["Hf", "2a", 0, 0, 0], ["Ti", "2c", "1/3", "2/3", 0.25], ["N", "4f", "1/3", "2/3", 0.6231]], "relaxed_in": "r²SCAN", "before_relaxation": {"source": "a calculated one from the Alexandria database", "space_group": "P6_3/mmc", "cell": {"a": 3.105, "c": 10.33}, "sites": [["Hf", "2a", 0, 0, 0], ["Ti", "2c", "1/3", "2/3", 0.25], ["N", "4f", "1/3", "2/3", 0.6238]]}}, "values": {"formation_energy_eV_per_atom": -1.879, "energy_above_hull_meV_per_atom": 51, "cohesive_energy_eV_per_atom": 7.03, "band_gap_eV": 0.0, "states_at_fermi_level_per_eV_per_atom": 0.03, "unenhanced_sommerfeld_coefficient_mJ_per_K2_per_mol_of_atoms": 0.08, "density_g_per_cm3": 9.88, "volume_Å3_per_atom": 10.69, "magnetic_order": "none", "formation_energy_with_spin_orbit_eV_per_atom": -1.878, "band_gap_with_spin_orbit_eV": 0.0, "states_at_fermi_level_with_spin_orbit_per_eV_per_atom": 0.03, "dimensions_of_bonding": 3, "is_polar": false, "nearest_neighbours_Å": {"Hf–N": 2.19, "Ti–N": 2.21}, "neighbours": {"Hf": "6 N at 2.19 Å, 6 Hf at 3.09 Å and 6 Ti at 3.14 Å [HfN₆ octahedron]", "Ti": "6 N at 2.21 Å, 6 Ti at 3.09 Å and 6 Hf at 3.14 Å [TiN₆ trigonal prism]", "N": "3 Hf at 2.19 Å and 3 Ti at 2.21 Å"}, "lowest_mixture_of_other_formulas": [{"formula": "HfN", "space_group": "P6_3/mmc", "share_of_atoms": 0.5, "formation_energy_eV_per_atom": -1.918, "structure_is_from": "OQMD"}, {"formula": "TiN", "space_group": "Fm-3m", "share_of_atoms": 0.5, "formation_energy_eV_per_atom": -1.943, "structure_is_from": "the Materials Project"}], "energy_above_that_mixture_meV_per_atom": 51}, "notes_on_the_results": {"notes": ["The states at the Fermi level are averaged over about 0.1 eV. Its bands overlap so little that this average may be what gives it most of them, so they and the Sommerfeld coefficient are only rough.", "Another structure of this formula, one from Alexandria in space group I4_1/amd, lies 12 meV per atom below the crystal. That structure has a formation energy of −1.891 eV per atom and 10.7 Å³ per atom, and is listed with 8 atoms in its primitive cell. On its own mesh of k-points, that structure's gap is zero in r²SCAN.", "The HfN in the mixture lies 39 meV per atom below a measured form, which is in space group Fm-3m (COD 1539063).", "No lower state came from starting with parallel spins.", "It has no gap, as the valence and conduction bands overlap, by at least 0.19 eV.", "With spin–orbit coupling it has no gap, as the valence and conduction bands overlap by at least 0.12 eV. Without it there is none, as they overlap by at least 0.19 eV. The two overlaps come from different k-points, so a change in them needn't all be the coupling's.", "Its bands, in r²SCAN, touch or overlap only slightly, and that functional can close a real gap."]}, "run_times": {"relaxation_and_ground_state": ["The learned potential PET-MAD, first guess at the structure, which DFT may not use (8 atoms): 14 s on 4 vCPUs (AMD EPYC).", "r²SCAN single point, 5 runs (8 atoms): from 7 s (484 k-points, light settings) to 16 s (1,280 k-points) on 4 vCPUs, summing to 58 s.", "r²SCAN relaxation (8 atoms, 576 k-points, 5 steps): 11 s on 4 vCPUs (Intel Xeon).", "r²SCAN single point with band energies, 3 runs (8 atoms, 676 k-points): from 11 s (bands at 21 k-points) to 17 s (bands at 212 k-points) on 4 vCPUs, summing to 40 s.", "r²SCAN single point with band energies (8 atoms, 676 k-points, bands at 661 k-points): 11 s on 16 vCPUs (AMD EPYC).", "r²SCAN single point with density of states (8 atoms, 300 k-points, 2,400-point k-mesh for the density of states): 14 s on 4 vCPUs (Intel Xeon).", "r²SCAN+SOC single point with density of states (8 atoms, 300 k-points, 2,400-point k-mesh for the density of states): 13 s on 16 vCPUs (AMD EPYC).", "r²SCAN+SOC single point with band energies (8 atoms, 300 k-points, bands at 9 k-points): 16 s on 4 vCPUs (AMD EPYC).", "Together these used 17 vCPU-minutes."]}}